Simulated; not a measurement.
{"formula": "Y2AgS", "space_group": "Cmcm", "property": "phonon-limited electrical resistivity", "method": {"name": "Harmonic phonons and their coupling to the electrons by linear response in r²SCAN, without spin–orbit coupling, and then the Boltzmann equation, whose result our own script scales to the converged plasma energy", "program": "dft", "known_error": "In our tests it gave 0.35 to 1.6 times the measured resistivities of 37 compounds, and typically 0.85 times."}, "notes": ["The mesh of phonons stands for a supercell 12 Å wide. The electrons' smearing of 0.4 eV, with which the phonons were calculated, can hide a weak charge-density wave. For the sums over the Fermi surface, the phonons and their coupling were interpolated onto a much denser mesh.", "The resistivity that is given without an axis is the inverse of the conductivity's mean over directions, the mean free path is a mean too, and the plasma energy a root mean square.", "In our tests on 20 superconductors, λ in r²SCAN was typically 1.5 times the value inferred from experiment."], "caution": "Some of these results are doubtful; see the notes after them.", "structure": {"cell": {"a": 3.964, "b": 23.057, "c": 4.04}, "sites": [["Y", "4c", 0, 0.0751, 0.25], ["Y", "4c", 0, 0.312, 0.25], ["Ag", "4c", 0, 0.4577, 0.25], ["S", "4c", 0, 0.1938, 0.25]], "relaxed_in": "r²SCAN", "starting_structure": "a calculated one from the Alexandria database"}, "values": {"resistivity_300K_microohm_cm": 41, "resistivity_by_axis_300K_microohm_cm": {"a": 31, "b": 110, "c": 32}, "resistivity_rise_300K_percent_per_K": 0.35, "resistivity_77K_microohm_cm": 7.7, "resistivity_of_8nm_wire_along_best_of_three_axes_300K_microohm_cm": 45, "current_weighted_mean_free_path_300K_nm": 5.3, "drude_lifetime_300K_fs": 10, "electronic_thermal_conductivity_by_wiedemann_franz_300K_W_per_m_K": 18, "plasma_energy_eV": 3.4, "plasma_energy_by_axis_eV": {"a": 4.0, "b": 2.0, "c": 3.9}, "root_mean_square_fermi_speed_1e6_m_per_s": 0.45, "states_of_both_spins_at_fermi_level_per_eV_per_atom": 0.51, "electron_phonon_coupling_lambda": 0.39, "transport_electron_phonon_coupling": 0.42, "phonon_energy_below_which_half_of_the_transport_coupling_lies_meV": 13, "phonon_energy_below_which_half_of_the_resistivity_at_77K_lies_meV": 11}, "ground_state": {"method": "r²SCAN", "program": "dft", "energy_above_hull_meV_per_atom": 4, "magnetic_order": "none"}, "notes_on_the_results": {"notes": ["In μΩ cm, the resistivity is 1207 times the transport coupling, λ_tr, over the square of the plasma energy in eV, times 0.97 for how fully 300 K excites the phonons, and times 0.98 for the rest: the current favours the states that scatter least, and the bands change within kT of the Fermi level. The rise with temperature and the value at 77 K are by Ziman's formula, which at 77 K lay 10 to 80% above the full Boltzmann equation in our tests.", "The wire is a square one along a, the best of three directions at right angles, whose walls scatter every electron diffusely. Wires in other directions may differ: in our two tests on cubic metals, they gave up to 7% more in NiAl, and about twice as much in ReO₃.", "The mean free path isn't scaled to the converged plasma energy, and its convergence with the mesh for the Fermi surface wasn't checked. With an eighth of the points on the mesh for the Fermi surface, the resistivity comes out within 1%, and the wire's differs by under 1%. The full mesh's density of states is within 3% of the converged one. The phonons' own mesh wasn't refined. The phonons were calculated directly at none of the wavevectors that would double the primitive cell, so an instability there could be missed."]}, "run_times": {"this_property": ["r²SCAN single point, 2 runs (8 atoms): 8 s (60 k-points) and 29 s (560 k-points) on 4 vCPUs (Intel Xeon).", "r²SCAN relaxation (8 atoms, 200 k-points, 3 steps): 11 s on 16 vCPUs (Intel Xeon).", "r²SCAN DFPT electron–phonon coupling with its ground state, Boltzmann resistivity and Eliashberg equations (8 atoms, 243 k-points, 9-point q-mesh, 4,608-point fine k- and q-mesh): 29 min on 60 vCPUs (Intel Xeon).", "Together these used 29 vCPU-hours."]}}